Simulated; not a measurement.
{"formula": "RbAlSe2", "space_group": "Fddd", "property": "lattice thermal conductivity", "of": {"temperature_K": 600}, "method": {"name": "the phonons' Boltzmann equation with three-phonon, four-phonon and isotope scattering, and wave-like tunnelling between branches, on forces from r²SCAN+rVV10", "program": "The DFT code, phono3py 4.13 and FourPhonon 1.3, with our own scripts for the force constants", "known_error": "In our tests near 300 K, some in PBEsol, crystals that were too anharmonic for this method or had imaginary modes came out at 0.3 to 4 times the measured value."}, "notes": ["The crystal is taken as perfectly ordered, and any mixing of its elements on one kind of site, as in a solid solution, would usually lower the conductivity, and greatly if their masses differ widely.", "Wavevectors q are in the reciprocal axes of the conventional cell.", "The remaining notes are on the crystal's structure and ground state.", "The gap in r²SCAN+rVV10 is typically 20 to 30% too narrow, by our tests."], "caution": "Some of these results are doubtful; see the notes after them.", "structure": {"origin_choice": 2, "cell": {"a": 5.961, "b": 13.725, "c": 24.114}, "sites": [["Rb", "16g", 0.125, 0.125, 0.3049], ["Al", "8a", 0.125, 0.125, 0.125], ["Al", "8b", 0.125, 0.125, 0.625], ["Se", "32h", 0.1238, 0.2783, 0.4294]], "relaxed_in": "r²SCAN+rVV10", "starting_structure": "a calculated one from the Open Quantum Materials Database"}, "values": {"conductivity_W_per_m_K": null}, "ground_state": {"method": "r²SCAN+rVV10", "program": "dft", "energy_above_hull_meV_per_atom": 24, "magnetic_order": "none"}, "notes_on_the_results": {"notes": ["The conductivity isn't settled, since at 600 K the calculated widths of its phonons are on average 9.8% of their frequencies, and we trust this perturbation theory only up to 8%. Without four-phonon scattering, whose calculated rates are unsure once they are so high, the mean width would be 5.3%. The fitted force constants give no imaginary phonon.", "The solution itself came to 0.55 W/(m K), as a mean over directions. That and the figures below may be far off, and count as no values. In our tests, crystals that were too anharmonic mostly came out at 0.4 to 0.9 times their measured conductivities, but CuI at 4 times. The force constants were fitted to the forces in 86 randomly displaced supercells, with Born charges found by perturbation theory with r²SCAN.", "By direction, the solution came to 1.13 W/(m K) along a, 0.27 along b and 0.24 along c.", "The heat capacity is 1.32 MJ/(m³ K). In displacements as large as classical thermal motion's, the cubic forces are 28% of the harmonic ones. The strongest bonds set that figure, which says little of a loosely held atom. Over all the modes, most of which carry little heat, the phonons' widths are on average 9.8% of their frequencies, and would be 5.3% without four-phonon scattering. Four-phonon collisions make 28% of the scattering of those that carry the heat.", "Half of the heat is carried by phonons below 107 cm⁻¹, and nine tenths below 395, in a spectrum that reaches 455 and whose widest gap runs from 216 to 292. Half is carried by free paths of over 1.9 nm, in modes that hold 5.7% of the heat capacity. Half is carried by phonons that are faster than 2.1 km/s, and half by those that live longer than 0.87 ps. These medians follow whichever modes still carry the heat, so more scattering can raise them. Those figures are of the mean over directions. In the worst one, half of the heat is carried by modes that hold 0.16% of the heat capacity, and the carriers' velocities have a median component that way of 1.1 km/s, and their lifetimes a median of 4.2 ps. In the best, those are 5.4%, 2.2 km/s and 0.81 ps.", "By frequency, in steps of 50 cm⁻¹ from zero, the shares of the heat are 35, 10, 22, 9, 1, 0, 4, 10 and 9%. By branch, counted from the lowest at each wavevector, the first 6 carry 7, 9, 11, 2, 2 and 1%, and the other 42 together 66%.", "These are the 8 modes with the largest shares of the heat on this mesh of 540 wavevectors, each with its number of equivalent wavevectors, its frequency, speed and lifetime, and their joint share: branch 3 at q = (0, 1/5, 0), ×2, 12 cm⁻¹, 2.5 km/s, 27 ps, 2.3%; branch 3 at q = (0, 0, 1/3), ×2, 13 cm⁻¹, 2.8 km/s, 14 ps, 1.4%; branch 3 at q = (1/9, 0, 0), ×2, 25 cm⁻¹, 3.8 km/s, 4.6 ps, 1.2%; branch 3 at q = (0, 1/5, 1/3), ×4, 17 cm⁻¹, 2.3 km/s, 8.7 ps, 1.1%; branch 3 at q = (1/9, 1/5, 0), ×4, 27 cm⁻¹, 3.5 km/s, 3.0 ps, 1.1%; branch 3 at q = (1/9, 1/5, 1/3), ×8, 27 cm⁻¹, 2.5 km/s, 2.9 ps, 0.9%; branch 2 at q = (1/9, 1/5, 1/3), ×8, 17 cm⁻¹, 1.9 km/s, 4.9 ps, 0.8%; branch 3 at q = (1/9, 0, 1/3), ×4, 25 cm⁻¹, 2.8 km/s, 3.8 ps, 0.8%. The modes nearest Γ also stand for the longer waves that the mesh misses, so their shares, and those of the lowest frequencies, depend on the mesh. The four-phonon rates are sampled at random, so the lifetime and share of a mode that is scattered mostly that way can be far off.", "It would be 37% higher without four-phonon scattering, 1% higher with one isotope of each element, and 2% lower by relaxation times, which treat every collision as resisting the flow. Tunnelling between modes gives 28% of it, or 0.16 W/(m K), which is left out of the shares of the heat above. Our own correction for the longest sound waves, which phono3py's mesh samples poorly, gives 4% of the conductivity. In grains of 100 nm, whose walls scatter every phonon, it is 0.53 W/(m K), or 96% as much. That includes 0.16 W/(m K) of tunnelling, which was calculated again with the walls' scattering added to the modes' widths. Of the heat in those grains, tunnelling aside, half is carried below 120 cm⁻¹ and nine tenths below 397, and the lowest three branches carry 25%. With tunnelling, the conductivity within such a grain is 1.11 W/(m K) along a, 0.25 along b and 0.22 along c. Tunnelling isn't calculated again for the mean values without four-phonon scattering and with one isotope of each element, but is held at 0.16 W/(m K).", "By the fitted force constants, the lowest optical mode at Γ is 28 cm⁻¹, moving the atoms mostly along a, with 57% of its kinetic energy on Se and 34% on Rb; and the lowest mode of the waves that double the cell, at the zone-boundary point q = (0, 0, 1), is 12 cm⁻¹, with 62% of its kinetic energy on Se, 27% on Rb and 11% on Al. Under 40 cm⁻¹ the fit can be off by tens of cm⁻¹, and can hide a weak instability. A mode can be low because its atoms are heavy, so these shares needn't show which atom is held most loosely.", "At 600 K its phonons are strongly damped. Heat then also shifts their frequencies, which is left out, and can change the value by a third or more.", "A separate calculation of its harmonic spectrum, by frozen waves, found no imaginary mode at its own wavevectors.", "The remaining notes are on the crystal's structure and ground state.", "The crystal lies 24 meV per atom above another structure of this formula, one from Alexandria in space group C2/c."]}, "run_times": {"this_property": ["Drawing of randomly displaced supercells: 2 s on 4 vCPUs (AMD EPYC).", "r²SCAN+rVV10 single point, 90 runs: from 8 s (48 atoms, 6 k-points) to 1.7 min (80 atoms, 6 k-points) on 16 vCPUs, summing to 45 min.", "r²SCAN DFPT permittivity and Born charges with their ground state (16 atoms, 20 k-points, further k-points of its own for the field's response): 19 s on 16 vCPUs (AMD EPYC).", "phono3py and FourPhonon, phonon Boltzmann transport with three-phonon scattering and randomly sampled four-phonon processes, after a fit of force constants to given forces (16 atoms, 540 three-phonon q-points): 6.4 min on 16 vCPUs (AMD EPYC).", "Together these used 14 vCPU-hours."]}}